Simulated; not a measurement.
{"formula": "NaVO3", "space_group": "C2/c", "property": "relaxed structure and ground state", "method": {"name": "PBE+U (U = 2.4 eV on V)", "program": "dft", "in_general": "The crystal is relaxed with density functional theory in a plane-wave PAW code, using PBE+U, with spin. That is PBE, a GGA functional, with Dudarev's U of 2.4 eV on V, 2.8 eV on Cr, 3.9 eV on Mn, 3.5 eV on Fe, 3.32 eV on Co, 6.2 eV on Ni, 4.38 eV on Mo and 6.2 eV on W. DFT starts from a learned potential's guess (PET-MAD or PET-OMat) where that lies near the starting structure, and from the starting structure too where the guess goes far. A few collinear magnetic orders are tried wherever a moment survives, and the relaxation keeps the starting symmetry unless such an order, or an order of the orbitals, lowers it. All this is at 0 K, for perfectly ordered crystals, without zero-point energy, spin–orbit coupling or long-range dispersion forces. Each U acts on the metal's d orbitals, made orthogonal to its neighbours' orbitals. The values are those that Wang et al. use (2021, Sci. Rep. 11, 15496), but we refitted V's, Cr's and Fe's to measured enthalpies, since theirs act on other orbitals and are too strong on these. With a U the d electrons can settle in several states. So where a magnetic ion's electrons have a choice of orbitals, or a magnet has little or no gap, the DFT code searches for the lowest state within the cell. Where its orbitals have less symmetry than the crystal, the atoms are free to follow.", "caveats": ["The reference energies of O₂, F₂, Cl₂ and each metal with a U, and most values of U, were fitted to measured formation enthalpies, which may have included this crystal's.", "It was published in Cc, but has C2/c within 0.1 Å."]}, "structure": {"cell": {"a": 10.845, "b": 9.804, "c": 5.966, "beta": 110.17}, "sites": [["Na", "4e", 0, 0.0924, 0.25], ["Na", "4e", 0, 0.7242, 0.25], ["V", "8f", 0.2074, 0.4129, 0.2252], ["O", "8f", 0.1294, 0.0982, 0.6704], ["O", "8f", 0.1404, 0.2598, 0.1763], ["O", "8f", 0.1508, 0.4959, 0.9366]], "relaxed_in": "PBE+U (U = 2.4 eV on V)", "starting_structure": "a measured one from the Crystallography Open Database", "before_relaxation": {"space_group": "Cc", "cell": {"a": 10.494, "b": 9.434, "c": 5.863, "beta": 108.8}, "sites": [["Na", "4a", 0, 0.088, 0], ["Na", "4a", 0, 0.295, 0.5], ["V", "4a", 0.2076, 0.4102, 0.9887], ["V", "4a", 0.2925, 0.0897, 0.5109], ["O", "4a", 0.127, 0.099, 0.414], ["O", "4a", 0.143, 0.252, 0.933], ["O", "4a", 0.147, 0.494, 0.213], ["O", "4a", 0.352, 0.008, 0.292], ["O", "4a", 0.356, 0.247, 0.574], ["O", "4a", 0.373, 0.399, 0.085]]}}, "values": {"volume_Å3_per_atom": 14.88, "density_g_per_cm3": 2.72, "formation_energy_eV_per_atom": -2.406, "band_gap_eV": 3.29, "least_direct_gap_eV": 3.33, "magnetic_order": "none"}, "measured": ["Measured at an unlisted temperature, in space group Cc: a = 10.494 Å, b = 9.434 Å, c = 5.863 Å and β = 108.80° (Ferroelectrics 9, 49, 1975; COD 1536810). The relaxed volume is 8.4% larger. The relaxed crystal is more symmetric than the measured one: its cell's shape differs by strains of up to 2.1%, and its atoms are displaced by up to 0.19 Å."], "notes_on_the_results": {"notes": ["Relaxed NaVO₃: space group C2/c, 20 atoms in the primitive cell, 14.88 Å³ per atom, 2.72 g/cm³", "The crystal began in space group Cc with 20 atoms in the primitive cell, and ended within 0.03 Å of this higher symmetry.", "Neighbours: Na1 has 6 O (2 at 2.38, 2 at 2.42 and 2 at 2.48 Å) [NaO₆ octahedron, angles 82 to 93°]. Na2 has 6 O (2 at 2.38, 2 at 2.48 and 2 at 2.70 Å). V has 4 O at 1.65 to 1.82 Å [VO₄ tetrahedron, uneven bonds]. O1 has 1 V at 1.67 Å and 3 Na (1 at 2.38, 1 at 2.42 and 1 at 2.48 Å). O2 has 1 V at 1.65 Å and 2 Na at 2.38 and 2.48 Å. O3 has 2 V at 1.81 and 1.82 Å (143° apart) and 1 Na at 2.70 Å. The shortest Na–V distance is 3.24 Å, V–V 3.44 Å and Na–Na 3.48 Å.", "DFT ends in this structure both from the starting structure and from a learned potential's guess.", "Formation energy: −2.406 eV per atom, from bcc Na (space group Im-3m), V's fitted energy and O₂'s fitted energy.", "Magnetism: no moments survive from a start with parallel spins.", "Occupations of the d shells' natural orbitals, out of 1 for each spin, with U = 2.4 eV on V: V, 0.38, 0.36, 0.32, 0.30, 0.29 in both spins.", "Band gap (PBE+U): 3.29 eV, indirect, from a point near k = (0.15, 0, −0.29) to the zone-boundary point k = (1, 0, 0). The least direct gap is 3.33 eV, at a point near k = (0.14, 0, −0.23). Here k is in the reciprocal axes of the conventional cell."]}, "run_times": {"this_calculation": ["PBE+U single point, 3 runs (20 atoms): from 12 s (144 k-points) to 18 s (36 k-points, spin-polarised) on 4 vCPUs (AMD EPYC), summing to 46 s.", "PBE+U relaxation, 2 runs (20 atoms): 17 s (30 k-points, 6 steps) and 26 s (36 k-points, 8 steps) on 4 vCPUs (AMD EPYC).", "PBE+U single point with band energies, 2 runs (20 atoms, 144 k-points): 7 s (bands at 45 k-points) and 18 s (bands at 89 k-points) on 16 vCPUs (AMD EPYC).", "Together these used 13 vCPU-minutes."]}}